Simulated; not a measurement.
{"formula": "CaAg2CuF6", "space_group": "P2_1/c", "property": "relaxed structure and formation energy", "method": {"name": "r²SCAN+U (U = 3 eV on Cu)", "program": "dft", "known_error": "On oxides, oxysalts and halides of mono- and divalent Cu in our tests, each left out of the fit of its elements' energies, it missed measured formation enthalpies by 0.02 eV per atom on average. Its competing phases and elements may have used any of our builds. Put on one zero, their energies agreed within 0.13 meV per atom in nine of ten, but about one magnetic run in fifty ended in another state."}, "notes": ["A learned potential took the relaxation's first steps, and DFT finished it. No distortion of lower symmetry was looked for, except any that an order of spins or orbitals brings, so the crystal may be unstable against one.", "The hull is built from a list of measured and predicted phases of these elements, in the same method. Most of those were relaxed by a learned potential and then loosely by DFT, which in a few left the potential's cell as it was.", "The energies of the metals with a U, and of O₂, F₂ and Cl₂, each have a shift that is fitted to measured formation enthalpies.", "A label such as F1 counts that element's sites, in the structure's order.", "The formation energy is relative to fcc Ag, fcc Ca, Cu's fitted energy and F₂'s fitted energy.", "Our list of phases has no other structure of this formula, so none was compared.", "In our tests on five chlorides and bromides, the gap in r²SCAN with a U was up to 1.5 eV too narrow. We have tested no fluoride, whose gap may be several eV too narrow.", "r²SCAN+U can choose the wrong magnetic order, or give one to a crystal that really has none.", "Where Cu is beyond divalent, the gap and the moments can be false: r²SCAN with a U gave both to LaCuO₃, whose films are paramagnetic metals (Wang et al., arXiv:2504.07369, 2025)."], "caution": "Some of these results are doubtful; see the notes after them.", "values": {"formation_energy_eV_per_atom": -2.274, "energy_above_hull_meV_per_atom": 48, "band_gap_eV": 2.24, "gap_is_direct": false, "least_direct_gap_eV": 2.3, "density_g_per_cm3": 5.23, "volume_Å3_per_atom": 13.76, "magnetic_order": "ferromagnetic", "kind_of_order_is_decided_in_this_method": false, "net_moment_μB_per_formula_unit": 1.0, "dimensions_of_bonding": 3, "is_polar": false, "nearest_neighbours_Å": {"Cu–F": 1.93, "Ca–F": 2.22, "Ag–F": 2.36}, "neighbours": {"Ag": "6 F at 2.36 to 2.68 Å [1 more F at 2.96 Å]", "Ca": "6 F (2 at 2.22, 2 at 2.25 and 2 at 2.26 Å) [CaF₆ octahedron, angles 86 to 94°]", "Cu": "6 F (2 at 1.93, 2 at 1.94 and 2 at 2.26 Å) [CuF₆ octahedron, uneven bonds, angles 87 to 93°]", "F1": "1 Ca at 2.22 Å, 1 Cu at 2.26 Å and 2 Ag at 2.36 and 2.45 Å", "F2": "1 Cu at 1.93 Å, 1 Ca at 2.25 Å and 2 Ag at 2.43 and 2.66 Å", "F3": "1 Cu at 1.94 Å, 1 Ca at 2.26 Å and 2 Ag at 2.45 and 2.68 Å"}, "shortest_distances_of_other_pairs_Å": {"Ag–Cu": 3.34, "Ag–Ca": 3.38, "Ag–Ag": 3.88}, "lowest_mixture_of_other_formulas": [{"formula": "Ag2CuF4", "space_group": "P2_1/c", "share_of_atoms": 0.7, "formation_energy_eV_per_atom": -1.491, "structure_is_from": "our own calculations"}, {"formula": "CaF2", "space_group": "Fm-3m", "share_of_atoms": 0.3, "formation_energy_eV_per_atom": -4.259, "structure_is_from": "the Materials Project"}], "energy_above_that_mixture_meV_per_atom": 48}, "structure": {"cell": {"a": 5.64, "b": 5.706, "c": 10.057, "beta": 121.78}, "sites": [["Ag", "4e", 0.2709, 0.0462, 0.754], ["Ca", "2a", 0, 0, 0], ["Cu", "2d", 0.5, 0, 0.5], ["F", "4e", 0.1415, 0.043, 0.2509], ["F", "4e", 0.2858, 0.6911, 0.0581], ["F", "4e", 0.3727, 0.2239, 0.0564]], "relaxed_in": "r²SCAN+U (U = 3 eV on Cu)", "before_relaxation": {"source": "a calculated one from the Alexandria database", "space_group": "P2_1/c", "cell": {"a": 5.717, "b": 5.768, "c": 10.334, "beta": 121.37}, "sites": [["Ag", "4e", 0.2681, 0.0414, 0.7534], ["Ca", "2a", 0, 0, 0], ["Cu", "2d", 0.5, 0, 0.5], ["F", "4e", 0.1393, 0.046, 0.2457], ["F", "4e", 0.2858, 0.6885, 0.0584], ["F", "4e", 0.3735, 0.2238, 0.0545]]}}, "notes_on_the_results": {"notes": ["The lowest orders that were compared lie within 1 meV per magnetic atom of each other, so in this method the crystal would order only below about 10 K, if at all, unless other pairs of spins couple more strongly.", "Through its 6 F, Ag shares edges with 2 Ag, 2 Ca and 2 Cu, and corners with 2 Ag (Ag–F–Ag 119°), 2 Ca and 2 Cu. Through its 6 F, Ca shares edges with 4 Ag, and corners with 4 Ag and 6 Cu. Through its 6 F, Cu shares edges with 4 Ag, and corners with 4 Ag and 6 Ca.", "The magnetic order is undecided, since the lowest states are too close to rank with confidence.", "Occupations of the d shells' natural orbitals, out of 1 for each spin, with U = 3 eV on Cu: Cu, majority 1.00 × 2, 0.99 × 3 and minority 1.00 × 3, 0.99, 0.20.", "The electrons with a U may settle in several states, and this is the lowest that a search found in this cell.", "The band gap runs from the top of the valence bands at the zone-boundary point k = (0.5, 0, 0) in the majority spin to the bottom of the conduction bands at the zone-boundary point k = (0.5, 0.5, −0.5) in the other. The least direct gap within one spin lies at a point near k = (0.43, 0.37, −0.39). Here k is in the reciprocal axes of the conventional cell."]}, "run_times": {"relaxation_and_ground_state": ["The learned potential PET-MAD, first guess at the structure, which DFT may not use (20 atoms): 19 s on 4 vCPUs (AMD EPYC).", "r²SCAN+U single point, 8 runs (20 atoms): from 11 s (36 k-points, light settings) to 29 s (32 k-points, spin-polarised, light settings) on 4 vCPUs (AMD EPYC), summing to 2.8 min.", "r²SCAN+U single point, 9 runs (spin-polarised): from 10 s (20 atoms, 36 k-points, light settings) to 39 s (20 atoms, 150 k-points) on 16 vCPUs (AMD EPYC), summing to 4.1 min.", "r²SCAN+U search for the lowest filling of the orbitals, 2 runs (20 atoms, 12 k-points, spin-polarised, light settings): 22 s to 2.3 min each on 4 vCPUs (AMD EPYC).", "r²SCAN+U relaxation (20 atoms, 36 k-points, spin-polarised, 6 steps): 18 s on 16 vCPUs (AMD EPYC).", "r²SCAN+U single point with band energies, 2 runs (20 atoms, 150 k-points, spin-polarised): 34 s (bands at 55 k-points) and 38 s (bands at 99 k-points) on 16 vCPUs (AMD EPYC).", "Together these used 1.9 vCPU-hours."]}}